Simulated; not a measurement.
{"formula": "YAsO4", "space_group": "I4_1/amd", "property": "effective masses", "method": {"name": "r²SCAN without spin–orbit coupling or phonons, as the bare bands' conductivity masses, averaged over each edge's carriers at 300 K", "program": "The DFT code and BoltzTraP2 26.3.1"}, "notes": ["A carrier's mass is the harmonic mean over directions.", "The distance to the next band is the least at one k-point, among the states within 0.1 eV of the edge.", "The remaining notes are on the crystal's structure and ground state.", "The gap in r²SCAN is typically 20 to 30% too narrow, by our tests."], "caution": "Some of these results are doubtful; see the notes after them.", "structure": {"origin_choice": 2, "cell": {"a": 7.066, "c": 6.298}, "sites": [["Y", "4a", 0, 0.75, 0.125], ["As", "4b", 0, 0.25, 0.375], ["O", "16h", 0, 0.0686, 0.2009]], "relaxed_in": "r²SCAN", "starting_structure": "a calculated one from the Materials Project"}, "values": {"electron_mass_mₑ": 0.5, "electron_masses_by_direction_mₑ": {"in the ab plane": 0.52, "along c": 0.47}, "electron_density_of_states_mass_mₑ": 0.49, "effective_density_of_conduction_states_at_300_K_per_cm3": 8.6e+18, "conduction_bottom_at": "Γ", "distance_to_the_next_conduction_band_eV": 1.82, "hole_mass_mₑ": 3.2, "hole_masses_by_direction_mₑ": {"in the ab plane": 2.6, "along c": 6.5}, "hole_density_of_states_mass_mₑ": 5.1, "effective_density_of_valence_states_at_300_K_per_cm3": 2.9e+20, "valence_top_at": "Γ", "distance_to_the_next_valence_band_eV": 0.03}, "ground_state": {"method": "r²SCAN", "program": "dft", "energy_above_hull_meV_per_atom": 0, "magnetic_order": "none"}, "notes_on_the_results": {"on_the_method": {"known_error": "We have no test on bands as narrow as its holes', whose masses depend strongly on the functional, and whose real carriers often hop as small polarons, while in our tests the electrons' masses of 12 semiconductors were 8% off HSE06's."}}, "run_times": {"this_property": ["r²SCAN single point with band energies, 2 runs (12 atoms, 4×4×4 k-mesh): 4 s (bands at 1 k-point) and 6 s (bands at 40 k-points) on 4 vCPUs.", "r²SCAN single point with band energies, 4 runs (12 atoms, 4×4×4 k-mesh): from 7 s (bands at 187 k-points) to 12 s (bands at 320 k-points) on 16 vCPUs, summing to 38 s.", "BoltzTraP2, band interpolation and Boltzmann transport (12 atoms, 7 bands, 457 irreducible k-points): 7 s on 4 vCPUs (AMD EPYC).", "Together these used 11 vCPU-minutes."]}}